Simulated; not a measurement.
{"formula": "CaSnSiO5", "space_group": "C2/c", "property": "Seebeck coefficient against doping and temperature", "of": {"carriers": "electrons"}, "method": {"name": "Boltzmann equation at a constant relaxation time, on r²SCAN's bands with spin–orbit coupling", "program": "The DFT code and BoltzTraP2 26.3.1"}, "notes": ["BoltzTraP2 interpolated the bands from 258 k-points that symmetry leaves distinct, and misses further points near the edges by about 1 meV.", "Each mass is that of one parabolic band with as many electrons and the same conductivity or Seebeck coefficient.", "The values without an axis are for grains of all orientations side by side. In so low a symmetry the axes are the conductivity's principal ones, which are found anew at each doping and temperature.", "While one sign of carrier conducts, the coefficient depends on how the relaxation time changes with energy, and not on its length. The second set of values has scattering in proportion to the density of states, which in doped crystals missed measurements by more, nearly always falling short, and sometimes had the wrong sign.", "The highest power factor is sought among the dopings of 10¹⁷ to 10²¹ per cm³ that give the coefficient the carriers' own sign, and leave the Fermi level within 0.5 eV of the gap.", "Doping only moves the Fermi level in the static crystal's bands, which is crude at 10²¹ per cm³. Phonon drag and polarons are left out, and whether the crystal can be so doped or so heated isn't calculated.", "The remaining notes are on the crystal's structure and ground state.", "The gap in r²SCAN is typically 20 to 30% too narrow, by our tests."], "caution": "Some of these results are doubtful; see the notes after them.", "structure": {"cell": {"a": 6.696, "b": 8.902, "c": 7.172, "beta": 113.5}, "sites": [["Ca", "4e", 0, 0.3369, 0.25], ["Sn", "4a", 0, 0, 0], ["Si", "4e", 0, 0.6813, 0.25], ["O", "4e", 0, 0.0876, 0.25], ["O", "8f", 0.1093, 0.2131, 0.628], ["O", "8f", 0.1752, 0.4334, 0.9123]], "relaxed_in": "r²SCAN", "starting_structure": "a measured one from the Crystallography Open Database"}, "values": {"net_doping_per_cm3": [1e+18, 1e+19, 1e+20, 1e+21], "seebeck_coefficient_microvolt_per_K": {"300 K": [-388, -199, -62, null], "600 K": [-478, -284, -114, null], "900 K": [-532, -336, -154, null]}, "seebeck_coefficient_with_scattering_by_density_of_states_microvolt_per_K": {"300 K": [-338, -156, -38, null], "600 K": [-428, -236, -76, null], "900 K": [-480, -285, -109, null]}, "seebeck_coefficient_by_axis_microvolt_per_K": {"best conducting": {"300 K": [-388, -199, -62, null], "600 K": [-479, -284, -115, null], "900 K": [-534, -337, -156, null]}, "second": {"300 K": [-388, -199, -61, null], "600 K": [-478, -283, -113, null], "900 K": [-532, -335, -154, null]}, "third": {"300 K": [-388, -198, -61, null], "600 K": [-478, -283, -113, null], "900 K": [-531, -335, -153, null]}}, "conductivity_over_relaxation_time_1e18_per_ohm_m_s": {"300 K": [0.063, 0.62, 5.9, null], "600 K": [0.061, 0.6, 5.8, null], "900 K": [0.058, 0.58, 5.6, null]}, "conductivity_over_relaxation_time_by_axis_1e18_per_ohm_m_s": {"best conducting": {"300 K": [0.068, 0.67, 6.4, null], "600 K": [0.066, 0.66, 6.3, null], "900 K": [0.064, 0.64, 6.2, null]}, "second": {"300 K": [0.061, 0.6, 5.7, null], "600 K": [0.059, 0.58, 5.6, null], "900 K": [0.056, 0.56, 5.4, null]}, "third": {"300 K": [0.059, 0.59, 5.5, null], "600 K": [0.057, 0.57, 5.4, null], "900 K": [0.055, 0.55, 5.2, null]}}, "fermi_level_above_the_conduction_band_bottom_eV": {"300 K": [-0.05, 0.02, 0.17, null], "600 K": [-0.16, -0.03, 0.15, null], "900 K": [-0.29, -0.1, 0.13, null]}, "conductivity_mass_in_electron_masses": {"300 K": [0.45, 0.45, 0.48, null], "600 K": [0.47, 0.47, 0.49, null], "900 K": [0.48, 0.48, 0.5, null]}, "seebeck_mass_in_electron_masses": {"300 K": [0.44, 0.44, 0.45, null], "600 K": [0.45, 0.45, 0.45, null], "900 K": [0.45, 0.45, 0.46, null]}, "highest_power_factor_over_relaxation_time_1e10_W_per_m_K2_s": {"300 K": 2.7, "600 K": 7.5, "900 K": 13}, "doping_at_that_power_factor_per_cm3": {"300 K": 3e+19, "600 K": 7e+19, "900 K": 1e+20}, "seebeck_coefficient_at_that_power_factor_microvolt_per_K": {"300 K": -131, "600 K": -135, "900 K": -136}, "gap_of_these_bands_eV": 4.26}, "ground_state": {"method": "r²SCAN", "program": "dft", "energy_above_hull_meV_per_atom": 0, "magnetic_order": "none"}, "notes_on_the_results": {"notes": ["The bands have a gap of 4.26 eV, against a gap of 4.25 eV without spin–orbit coupling.", "Within 0.3 eV of their bottom, the conduction bands have minima at Γ (one valley).", "A null Seebeck coefficient at one doping is where the Fermi level would lie over 0.5 eV beyond the gap, which wasn't calculated."], "on_the_method": {"known_error": "In our only tests with gaps over 1 eV in r²SCAN, on three oxides and TiCoSb, whose gaps reach 2.2 eV, it fell short of all 14 measured coefficients, typically by a third."}}, "run_times": {"this_property": ["r²SCAN+SOC single point with band energies, 3 runs (16 atoms, 48 k-points): from 16 s (bands at 40 k-points) to 47 s (bands at 186 k-points) on 16 vCPUs (AMD EPYC), summing to 85 s.", "BoltzTraP2, band interpolation and Boltzmann transport (16 atoms, 12 bands, 258 irreducible k-points): 6 s on 4 vCPUs (Intel Xeon).", "BoltzTraP2, band interpolation and search for valleys (16 atoms, 12 bands, 258 irreducible k-points): 3 s on 4 vCPUs (Intel Xeon).", "Together these used 23 vCPU-minutes."]}}